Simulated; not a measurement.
{"formula": "HfOSe", "space_group": "P2_13", "property": "piezoelectric response", "method": {"name": "r²SCAN, from the Berry phases and stresses of strained cells, the Born charges and the vibrations at Γ, at 0 K", "program": "dft", "known_error": "In our tests of r²SCAN on three crystals like wurtzite, d₃₃ was 2 to 20% from the measured one, and a soft crystal's coefficients, or those whose electrons' and atoms' parts largely cancel, can be much further off."}, "notes": ["The coefficients are the independent ones of one domain, in Voigt's notation, with x along a and y in the plane of a and b. e is for a held strain, and d for a free crystal. Both change sign in the inverted crystal.", "The values leave out spin–orbit coupling.", "The remaining notes are on the crystal's structure and ground state.", "The gap in r²SCAN is typically 20 to 30% too narrow, by our tests.", "With spin–orbit coupling a gap in r²SCAN is usually too narrow, so it needn't be nearer the real one than the gap without."], "structure": {"cell": {"a": 5.806}, "sites": [["Hf", "4a", 0.3269, 0.3269, 0.3269], ["O", "4a", 0.9002, 0.9002, 0.9002], ["Se", "4a", 0.5902, 0.5902, 0.5902]], "relaxed_in": "r²SCAN", "starting_structure": "a calculated one from the Alexandria database"}, "values": {"largest_longitudinal_e_C_per_m2": 0.45, "largest_longitudinal_d_pC_per_N": 3.5, "largest_shear_d_pC_per_N": 6.0, "size_of_hydrostatic_d_pC_per_N": 0.0, "largest_longitudinal_g_mV_m_per_N": 22.8, "largest_thickness_coupling_k2_percent": 0.6, "largest_shear_thickness_coupling_k2_percent": 1.5, "largest_clamped_film_e31f_C_per_m2": 0.44, "largest_harvesting_figure_GPa": 1.3, "e_C_per_m2": {"e14": -0.39}, "d_pC_per_N": {"d14": -6.0}, "elastic_constants_GPa": {"C11": 215, "C12": 104, "C44": 65.3}}, "ground_state": {"method": "r²SCAN", "program": "dft", "energy_above_hull_meV_per_atom": 65, "magnetic_order": "none"}, "notes_on_the_results": {"notes": ["The longitudinal e is largest in size along [111], at −0.45 C/m². Of that, −0.31 comes from the electrons with the atoms held, and −0.14 from the atoms' shifts, to which the vibration at 185 cm⁻¹ (72% Hf and 27% Se, by kinetic energy) gives −0.27.", "A plate's most nearly longitudinal thickness vibration has a coupling k² of up to 0.6%, with the plate's normal along [111]. Along it, the static permittivity with the cell held is 16.9, and the stiffness against stretching is 228 GPa. A shear thickness vibration's k² is up to 1.5%, with the normal along (x, y, z) = (0.71, 0.00, 0.71). Its motion is along (x, y, z) = (0.00, 1.00, 0.00), with an e of 0.39 C/m² in size and a stiffness at zero field of 65.3 GPa. The static permittivity along that normal is 16.9.", "In a film that its substrate holds in the plane, the transverse coefficient e₃₁,f, which is the charge on its faces for a stretch in the plane, is up to 0.44 C/m² in size, with the film's normal along (x, y, z) = (0.48, 0.48, 0.73). With that normal, e₃₁,f is +0.44 C/m² for a stretch along (x, y, z) = (0.71, −0.71, 0.00), against +0.28 for one across that. Of the +0.44, +0.30 comes from the electrons with the atoms held, and +0.14 from the atoms' shifts, to which the vibration at 185 cm⁻¹ (72% Hf and 27% Se, by kinetic energy) gives +0.26. The harvesting figure e₃₁,f²/ε is up to 1.3 GPa, with the normal along (x, y, z) = (0.48, 0.48, 0.73), where the film's relative permittivity is 17.0.", "In size, the largest longitudinal d is 3.5 pC/N, along [111]. The largest voltage coefficient g of a plate with electrodes on its faces, which is d over the free crystal's permittivity, both along its normal, is 22.8 mV m/N, along [111]. The largest shear coefficient of any cut is 6.0 pC/N in size, with the field along [001], and the shear in the plane normal to the field. The crystal isn't polar, so an equal pressure on all sides gives no polarisation."]}, "run_times": {"this_property": ["r²SCAN DFPT Γ-point phonons, permittivity and Born charges with their ground state (12 atoms, 54 k-points, further k-points of its own for the field's response): 50 s on 16 vCPUs (Intel Xeon).", "r²SCAN single point with Berry-phase polarisation, 3 runs (12 atoms, 5×5×5 k-mesh): 22 to 59 s each on 4 vCPUs (Intel Xeon), summing to 2.1 min.", "Together these used 22 vCPU-minutes."]}}